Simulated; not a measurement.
{"material": "amorphous Si₆₅Y₂₇Al₈ oxynitride with 20% N", "nominal_atomic_percent": {"Al": 3.01, "N": 12.48, "O": 49.91, "Si": 24.44, "Y": 10.15}, "how_its_cells_were_made": "The learned potential PET-MAD-S 1.6 cooled 6 melts of about 101 atoms (starting temperature 4000 to 4200 K) at 88 to 92 K/ps, with its pressure corrected to DFT's, to 45% of their starting temperature, and then to 300 K in a few ps. VASP, in r²SCAN+rVV10 without spin, then relaxed each glass's atoms and volume at 0 K. Springs kept the hot anions from pairing. So fast a quench leaves more disorder than a real glass has, and the composition may really crystallise or unmix.", "cell": "Number 2 of 6. One cell's values scatter about the glass's.", "atoms_in_the_cell": {"Al": 3, "N": 12, "O": 51, "Si": 24, "Y": 11}, "structure": {"method": "A learned potential's quench, last relaxed in r²SCAN+rVV10 by our DFT code.", "cubic_cell_side_angstrom": 11.151, "positions_angstrom": {"Al": [[8.83, 3.07, 0.98], [0.91, 5.56, 7.34], [10.41, 7.41, 10.52]], "N": [[3.43, 3.26, 7.26], [10.45, 3.9, 0.74], [8.14, 4.78, 1.35], [7.2, 8.66, 1.73], [3.34, 9.79, 5.4], [2.07, 2.33, 4.84], [3.44, 0.43, 7.39], [5.54, 7.38, 9.98], [1.37, 4.67, 5.87], [4.65, 4.42, 9.46], [0.86, 1.51, 0.37], [8.97, 10.75, 2.1]], "O": [[3.64, 2.18, 2.41], [6.43, 2.63, 6.89], [10.18, 8.98, 6.89], [1.75, 0.4, 3.16], [9.48, 8.83, 0.05], [0.1, 8.58, 9.38], [0.45, 9.72, 1.65], [8.83, 6.8, 6.65], [1.67, 11.13, 9.58], [7.91, 4.74, 7.86], [5.82, 10.49, 6.53], [3.42, 7.27, 4.76], [10.04, 6.71, 1.1], [2.69, 9.12, 2.88], [7.45, 9.44, 8.12], [7.0, 10.68, 0.01], [5.31, 8.66, 3.78], [5.53, 5.22, 0.61], [7.05, 0.76, 8.92], [8.6, 1.66, 11.06], [0.7, 6.37, 10.55], [7.85, 8.97, 5.6], [6.03, 2.13, 10.78], [1.13, 3.03, 2.54], [8.93, 3.02, 6.06], [4.57, 7.87, 1.5], [6.89, 4.55, 5.31], [4.03, 5.92, 7.18], [3.51, 1.64, 10.41], [3.34, 9.22, 8.82], [8.01, 1.02, 4.57], [8.71, 0.42, 6.92], [10.5, 5.24, 7.96], [4.06, 4.2, 4.84], [8.97, 6.81, 9.39], [5.91, 3.68, 2.47], [10.62, 1.27, 5.25], [6.69, 0.46, 2.44], [1.3, 9.95, 7.38], [9.95, 8.04, 4.42], [2.74, 10.67, 0.74], [6.26, 6.34, 2.9], [5.66, 7.85, 6.62], [4.59, 1.0, 4.97], [3.29, 6.24, 10.77], [9.36, 10.79, 9.33], [1.16, 7.35, 7.28], [1.99, 4.06, 0.19], [8.83, 2.32, 2.57], [2.07, 5.11, 8.76], [10.24, 5.12, 3.23]], "Si": [[2.54, 10.55, 8.35], [8.21, 10.93, 8.28], [3.68, 8.74, 4.13], [4.97, 5.85, 10.33], [3.64, 4.66, 8.12], [9.09, 1.4, 5.73], [9.25, 8.15, 5.82], [7.18, 1.08, 10.53], [4.35, 11.0, 6.04], [7.52, 3.78, 6.59], [1.87, 10.27, 2.11], [2.28, 2.03, 3.21], [0.74, 3.11, 0.89], [1.91, 5.42, 10.4], [6.64, 9.11, 6.66], [0.31, 8.67, 7.82], [5.86, 7.91, 2.42], [8.25, 0.89, 2.95], [2.74, 3.66, 5.74], [7.36, 10.32, 1.62], [9.06, 5.9, 8.01], [6.59, 5.02, 1.88], [9.79, 5.21, 1.69], [2.23, 0.81, 10.88]], "Y": [[1.49, 0.31, 5.53], [5.63, 2.69, 4.41], [4.44, 3.16, 0.66], [9.72, 8.52, 2.34], [10.31, 10.95, 0.07], [3.72, 8.42, 10.87], [5.26, 6.05, 5.19], [11.07, 3.66, 4.54], [4.89, 2.09, 8.46], [7.5, 8.36, 10.25], [3.35, 7.94, 6.94]]}}, "density": {"method": "The volume that VASP's r²SCAN+rVV10 gave after the learned potential's quench.", "known_error": "It was 4% from the measured density (root mean square) in 45 oxide glasses and dense films.", "g_per_cm3": 3.25}, "thermal_conductivity": {"method": "Calculated by the harmonic theory of Allen and Feldman, in r²SCAN+rVV10 without spin, by our plane-wave PAW DFT code. That relaxed the cell's atoms again at its volume, to 0.003 eV/Å, and found its force constants by perturbation theory, at 500 eV and Γ. They were interpolated to 4×4×4 wavevectors, with the long-ranged forces of the Born charges. A mode's diffusivity sums its couplings to the others by the heat flux, and we gave that sum's delta function a Gaussian's standard deviation of 1.4 meV, which is four spacings of the lower half of the modes. The modes have Bose–Einstein statistics, and the structure is frozen at every temperature. Anharmonicity, the long free paths of sound waves, any electrons' heat and a film's interfaces are left out.", "known_error": "It usually reads low, and it failed its check on films. For about 55 bulk oxide glasses at room temperature, it gave a median 0.8 of the measured value, and 0.65 to 1.1 for eight in ten. About a quarter of those were measured as diffusivities, which we multiplied by our own heat capacities. For 19 oxide and nitride films the median was 0.8 too, but that range was 0.5 to 1.6, and it predicted the changes between one laboratory's films no better than assuming none. In–Zn and In–Ga–Zn oxides read 0.45 to 0.75, and no oxide of Hf or Zr could be checked. Other temperatures are nearly unchecked, and the cold values can be much lower still, as Si₃N₄'s was at 100 K.", "at_300_k_w_per_m_k": 0.772, "along_x_y_and_z_at_300_k_w_per_m_k": [0.742, 0.759, 0.815], "by_temperature_w_per_m_k": {"100 K": 0.387, "150 K": 0.534, "200 K": 0.639, "250 K": 0.715, "300 K": 0.772, "400 K": 0.85, "500 K": 0.897, "600 K": 0.928}}, "dielectric_response": {"method": "Perturbation theory in r²SCAN+rVV10 by our DFT code, on a shifted 2×2×2 mesh, with the ions' part from the harmonic modes at Γ. One soft mode can dominate that part in a cell.", "known_error": "These weren't themselves checked against measurements. In 356 oxide cells both constants were a median 2% above those of a method in VASP, whose static constant erred by about 25% against measured oxides. That one was 1.6 to 1.8 times too high for five of nine films with much La or Zr, and only 0.4 to 0.6 of the four highest measured constants, those of Nb₂O₅, SrTa₂O₆, LaLuO₃ and a bismuth borate.", "electronic_dielectric_constant": 2.96, "static_dielectric_constant": 8.29, "mean_born_charges_e": {"Al": 2.77, "N": -2.24, "O": -1.91, "Si": 3.19, "Y": 3.6}}, "run_times": ["r²SCAN+rVV10 relaxation, perturbation theory with a field and Allen–Feldman sums in our DFT code (101 atoms): 410 s on 16 vCPUs (AMD EPYC)."]}